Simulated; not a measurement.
{"formula": "CaAlTaO5", "space_group": "C2/c", "property": "point defect", "of": {"defect": "Mg on Al's site"}, "method": {"name": "HSE06 supercell at one k-point, with the atoms held where r²SCAN left them after a search in PBEsol, and corrected for its size", "program": "VASP 6.6.1, with our DFT code for the band gap and the permittivities, and pydefect 0.10.1 for the correction", "known_error": "Only two deep acceptors' levels were checked, which were 0.06 and 0.13 eV deeper than measured; it binds localised holes less deeply than our study in r²SCAN, by up to 2 eV in the widest gaps."}, "notes": ["Charges from +3 to −1 were calculated, in a supercell of 80 atoms whose images lie 10.3 Å apart. There, at one mean-value k-point, away from Γ, VASP relaxed 15 defect structures with PBEsol, and then, with r²SCAN, the best at each charge that the defect held. A relaxation stops, often at its first step in the second functional, once it is predicted to gain under 4 meV more in the first or 8 meV in the second, and that gain is counted. One that runs out of steps may have up to 50 meV left. The size correction (after Kumagai and Oba) uses a static permittivity of 12 to 55 by axis.", "Only the nearest neighbours are listed, so longer bonds may be left out.", "In such a compound of Ta, HSE06's gap may be too wide as well as too narrow, and the levels' depths err with it.", "The remaining notes are on the crystal's structure and ground state.", "In a wide-gap oxide of Ti, V, Nb, Ta, Mo or W, the gap in r²SCAN is typically 0 to 15% below the measured edge of absorption, by our tests."], "caution": "Some of these results are doubtful; see the notes after them.", "structure": {"cell": {"a": 6.719, "b": 8.939, "c": 7.368, "beta": 114.4}, "sites": [["Ca", "4e", 0, 0.3325, 0.25], ["Al", "4e", 0, 0.6835, 0.25], ["Ta", "4a", 0, 0, 0], ["O", "4e", 0, 0.0744, 0.25], ["O", "8f", 0.1037, 0.2038, 0.6128], ["O", "8f", 0.1913, 0.4419, 0.9127]], "relaxed_in": "r²SCAN", "starting_structure": "a calculated one from the Materials Project"}, "values": {"host_band_gap_eV": 5.54, "stable_charges": null, "transition_levels": [{"charges": "+2/-1", "above_valence_band_eV": null, "below_conduction_band_eV": null}]}, "ground_state": {"method": "r²SCAN", "program": "our DFT code", "energy_above_hull_meV_per_atom": 7, "magnetic_order": "none"}, "notes_on_the_results": {"notes": ["VASP then ran HSE06 on four of the defect's structures and on the perfect cell, with the atoms held. Those are the states that were stable in r²SCAN or might become so, and the hybrid hasn't tested any other charge. The valence-band top is the perfect cell's highest level, moved by r²SCAN's step from its k-point to the true top, and the gap of 5.5 eV is HSE06's by our DFT code. These values leave out spin–orbit coupling, which narrows the ground state's gap by 0.05 eV.", "The study in r²SCAN has these doubts. The closed shell at a charge of +1 came out unstable beside a stable open one, from whose structure it wasn't started. So a lower form or spin of it may have been missed, and its energy and levels aren't settled. By this method a hole also traps itself in the perfect crystal, by 1.01 eV, so no more than the rest of its depth binds it to the defect. The hybrid ran only on its structures, so a level beside a charge of +1 isn't settled here either.", "As the Fermi level rises through the gap, the defect's charge seems to go from +2 to −1. (+2/−1) isn't settled, and came out 1.01 eV above the valence-band top and 4.53 eV below the conduction-band bottom. It takes more than one electron at once (negative U), and there the charge +1 lies 0.70 eV higher and 0 lies 0.22 eV higher.", "Counting from the valence-band top, the study from r²SCAN's energies, in the same gap, has (+2/0) unsettled at 0.81 eV; (0/−1) at 1.22 eV. That study's energy at a charge of 0 isn't plain r²SCAN's, whose self-interaction tends to spread a carrier. The trapped hole's energy is taken from its orbital, as calculated in the same structure without that carrier. Not all of that study's levels are settled.", "At a charge of −1, it has 4 O at 1.91 Å, where Al had 4 O at 1.76 Å. At a charge of +2, with one unpaired electron and 94% of the atoms' spin on two O, it has 5 O at 1.87 to 2.06 Å, where Al had 4 O at 1.76 Å, and lies 1.0 Å off the site, and one O atom has moved 1.1 Å off its site, and two O have formed a bond of 1.38 Å.", "At a charge of +2, HSE06 leaves a force of 1.7 eV/Å, net of any in the perfect cell, on an atom, so that state might gain up to some tenths of an eV by relaxing. With self-interaction taken out, the study in r²SCAN traps a hole 1.22 eV from the valence-band top, at a charge of 0. Methods can differ by half an eV or more on such a carrier, even on one structure."]}, "run_times": {"this_property": ["Our DFT code, r²SCAN single point (16 atoms, 48 k-points): 11 s on 4 vCPUs (Intel Xeon Platinum 8488C).", "Our DFT code, HSE06 single point with band energies (16 atoms, 30 k-points, bands at 2 k-points): 37 s on 16 vCPUs (AMD EPYC).", "Our DFT code, r²SCAN single point with band energies (16 atoms, 96 k-points, bands at 4 k-points): 16 s on 4 vCPUs (AMD EPYC).", "Our DFT code, r²SCAN DFPT Γ-point phonons, permittivity and Born charges with their ground state (16 atoms, 48 k-points, further k-points of its own for the field's response): 32 s on 16 vCPUs (AMD EPYC).", "pydefect, finite-size charge corrections, 26 runs: 2 to 5 s each on 4 vCPUs, summing to 72 s.", "Its runs, timed or not, include those on the perfect crystal, and the semilocal search for the defect's structures."]}}